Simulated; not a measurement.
{"formula": "Ag2AuPS4", "space_group": "Fmm2", "property": "Pockels effect", "method": {"name": "r²SCAN perturbation theory for χ⁽²⁾, the Raman tensors, the Born charges and the vibrations at Γ, in a clamped cell at 0 K and at low optical frequency", "program": "The DFT code, with our own scripts for combining those by Veithen, Gonze and Ghosez's formula", "known_error": "In our tests of χ⁽²⁾, from which the electrons' part follows, on CdTe, ZnGeP₂, GaAs and ZnO, whose gaps in r²SCAN are under 1.5 eV, the largest entries were 1.2, 1.2, 1.35 and 3.2 times those measured with infrared light (ZnO's by Zu et al., arXiv:2304.14532), and a smaller entry was far rougher."}, "notes": ["The electrons' response keeps r²SCAN's own gap, which is about 1.4 eV on its k-mesh, though a mesh can miss the band edges. The electrons' part of r doesn't rest on the vibrations, and is given for its own best directions.", "The values leave out spin–orbit coupling.", "The remaining notes are on the crystal's structure and ground state.", "r²SCAN puts Cu's and Ag's filled d levels too high, so such a compound's gap is typically 0.6 to 1.1 eV too narrow, and can close."], "values": {"largest_r_pm_per_V": null, "largest_n3r_pm_per_V": null, "largest_n3r_over_the_permittivity_along_the_field_pm_per_V": null, "largest_electrons_part_pm_per_V": 2.95, "refractive_indices_for_light_polarised": {"along a": 2.79, "along b": 2.538, "along c": 2.539}}, "structure": {"cell": {"a": 7.624, "b": 8.715, "c": 10.742}, "sites": [["Ag", "8b", 0.25, 0.25, 0], ["Au", "4a", 0, 0, 0.1752], ["P", "4a", 0, 0, 0.7515], ["S", "8c", 0, 0.2011, 0.8431], ["S", "8d", 0.2063, 0, 0.6175]], "relaxed_in": "r²SCAN", "starting_structure": "a calculated one from the Alexandria database"}, "ground_state": {"method": "r²SCAN", "program": "dft", "energy_above_hull_meV_per_atom": 59, "magnetic_order": "none"}, "notes_on_the_results": {"notes": ["No r is given. A polar vibration, at 18i cm⁻¹, is too near zero to tell whether the crystal would distort, since for such a vibration a real frequency under 20 cm⁻¹ can't be told from an imaginary one. That vibration's kinetic energy is 66% Ag, 17% S and 17% Au."]}, "run_times": {"this_property": ["r²SCAN DFPT Raman tensors and χ⁽²⁾ with their ground state (8 atoms, 4×4×4 k-mesh, 8×8×8 k-mesh for the density and further k-points of its own for the field's response): 9.0 min on 16 vCPUs (Intel Xeon).", "r²SCAN DFPT Γ-point phonons, permittivity and Born charges with their ground state (8 atoms, 105 k-points, further k-points of its own for the field's response): 54 s on 16 vCPUs (Intel Xeon).", "r²SCAN DFPT Γ-point phonons with their ground state (8 atoms, 384 k-points): 78 s on 16 vCPUs (Intel Xeon).", "Together these used 3.0 vCPU-hours."]}}